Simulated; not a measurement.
{"material": "amorphous In₄₁Sn₃₉Zr₂₀ oxide", "family": "amorphous oxide semiconductors", "design": {"base": "In", "second": "Zr", "second_percent": 20, "third": "Sn", "third_percent": 39, "fourth": null, "fourth_percent": 0}, "nominal_atomic_percent": {"In": 14.67, "O": 64.22, "Sn": 13.95, "Zr": 7.16}, "method": "One cell of this glass, which learned potentials quenched from the melt and DFT then relaxed. One cell's values scatter about the glass's. Springs kept the hot anions from pairing. So fast a quench leaves more disorder than a real glass has, and the composition may really crystallise or unmix. VASP then calculated the cells in r²SCAN+rVV10 at one k-point, without spin. A cell counts as relaxed if no force is over 0.15 eV/Å. A learned potential proposes how the ions follow a strain or a field, and directions in which it slides are pinned. That can leave one cell's modulus a fifth too high. The moduli are Voigt's averages, an upper bound. Neighbours are counted within 1.32 times the cation's usual distance to its three nearest anions, and their means are over the cations. The mean bond length averages each kind of bond's median. The formation energy is from the elements' crystals and molecules, whose runs had their own cutoff and k-meshes, with no correction. The electrons' responses are plain r²SCAN's. ε∞ is from our DFT code, by perturbation theory on a 3×3×3 mesh, with the cells as VASP had relaxed them. The ions' part of κ is VASP's, with Born charges from a finite field at one k-point. The spectrum is VASP's, of independent electrons on a 3×3×3 mesh, with the empty bands raised by HSE06's shift. Tauc's line is fitted where α is 30,000 to 200,000 per cm, and no gap is given where it ends well below the cells' lowest transitions. The index is at 633 nm, from our DFT code's ε∞, with that spectrum's dispersion.", "check_against_measurements": {"summary": "Against measurements on dense films and bulk glasses of oxides and oxynitrides, this method's mean error, and its root-mean-square error in a change, were: density 1% low and 5% (45 cases); Young's modulus 18% low and 21% (29 cases); index 1% high and 3% (34 cases); dielectric constant κ 3% low and 37% (76 cases); Tauc gap 13% low and 23% (31 cases, and 1 with no value). Over amorphous materials of all sorts, they were 1% high and 2% for 50 bond lengths, and 1% high and 13% for 53 coordination numbers. No formation energy or thermal conductivity was compared. Those cases had ε∞ from VASP's finite field at one k-point, so the index and κ with our DFT code's ε∞ haven't been compared with measurements.", "properties": {"density": {"bar": "met", "least_change_taken_as_resolved": "12%"}, "Young's modulus": {"bar": "missed, with an error in a change of 21% (23% among films), against a bar of 11% and 64% for predicting no change", "least_change_taken_as_resolved": "26%"}, "refractive index": {"bar": "missed, with an error in a change of 4.1% among films, against a bar of 3.5% and 19% for predicting no change", "least_change_taken_as_resolved": "7%"}, "dielectric constant κ": {"bar": "missed, with an error in a change of 37% (45% among films), against a bar of 15% and 90% for predicting no change", "least_change_taken_as_resolved": "57%"}, "mean bond length": {"bar": "missed, with an error in a change of 2.7% among films, against a bar of 2% and 22% for predicting no change", "least_change_taken_as_resolved": "4%"}, "mean coordination number": {"bar": "missed, with an error in a change of 13% (15% among films), against a bar of 10% and 69% for predicting no change", "least_change_taken_as_resolved": "17%"}}}, "atoms_in_the_cell": {"In": 14, "O": 63, "Sn": 14, "Zr": 7}, "density_g_per_cm3": 6.54, "youngs_modulus_gpa": 117.84, "mean_coordination": 6.057, "mean_bond_length_angstrom": 2.129, "formation_energy_ev_per_atom": -2.167, "static_dielectric_constant": 17.436, "refractive_index": 2.153, "bulk_modulus_gpa": 120.432, "shear_modulus_gpa": 44.071, "electronic_dielectric_constant": 4.439, "hse06_gap_between_levels_at_gamma_ev": 2.796, "failures": [], "structure_from_the_learned_potential": {"cubic_cell_side_angstrom": 10.785, "positions_angstrom": {"In": [[0.015, 4.582, 6.519], [8.507, 0.154, 3.22], [1.182, 10.201, 9.045], [10.554, 9.554, 1.275], [5.903, 8.461, 4.108], [3.198, 2.605, 4.006], [1.491, 4.926, 2.064], [4.761, 5.964, 1.794], [3.357, 10.469, 6.335], [9.509, 3.544, 3.501], [1.354, 4.469, 9.61], [10.254, 6.872, 4.148], [0.567, 0.93, 4.778], [4.284, 5.85, 8.832]], "O": [[5.137, 3.975, 1.344], [6.588, 7.017, 1.367], [0.71, 3.028, 3.206], [0.389, 6.236, 8.251], [7.079, 9.539, 2.845], [2.832, 6.968, 2.313], [1.183, 3.309, 7.877], [7.506, 3.142, 9.766], [1.877, 10.099, 4.844], [3.414, 3.918, 9.269], [6.157, 0.86, 9.508], [9.206, 5.089, 5.071], [8.524, 10.536, 0.899], [7.709, 9.724, 7.085], [9.425, 3.952, 7.987], [5.213, 6.395, 3.966], [0.406, 8.289, 2.944], [5.168, 1.191, 6.093], [7.699, 4.545, 2.557], [9.078, 5.553, 10.343], [5.028, 7.038, 7.399], [0.077, 0.453, 7.233], [2.809, 5.831, 7.182], [8.713, 0.921, 8.816], [6.923, 4.837, 6.771], [6.397, 8.897, 9.61], [10.306, 2.651, 5.588], [6.969, 7.603, 5.674], [3.111, 4.611, 3.448], [2.916, 7.639, 5.169], [2.384, 1.741, 5.728], [2.395, 1.252, 2.581], [4.915, 1.65, 3.187], [4.243, 9.616, 3.648], [2.428, 9.53, 1.627], [1.357, 5.996, 0.205], [9.48, 10.615, 5.044], [8.267, 7.002, 3.444], [4.052, 6.718, 10.716], [1.121, 5.794, 5.252], [8.964, 7.973, 0.594], [4.037, 1.186, 0.126], [6.155, 3.937, 4.415], [10.47, 7.921, 5.97], [0.599, 8.39, 10.542], [5.081, 9.856, 7.573], [0.495, 0.407, 10.769], [3.986, 3.827, 5.915], [10.08, 9.037, 8.577], [3.027, 0.722, 8.32], [6.658, 1.859, 0.976], [7.657, 2.008, 6.569], [5.243, 2.715, 8.09], [2.972, 9.121, 9.791], [10.587, 0.392, 2.722], [10.292, 5.471, 2.479], [1.947, 9.139, 7.373], [7.994, 2.082, 3.56], [5.974, 4.98, 9.627], [5.143, 9.723, 0.894], [1.578, 3.38, 0.6], [9.634, 2.563, 1.1], [8.156, 6.901, 8.325]], "Sn": [[6.388, 2.94, 2.632], [0.725, 1.806, 1.46], [1.499, 7.33, 6.79], [2.424, 7.772, 0.409], [6.594, 8.115, 7.691], [5.957, 3.123, 6.209], [7.77, 4.891, 8.747], [3.491, 5.697, 5.169], [9.547, 2.03, 7.374], [9.893, 7.284, 9.543], [8.386, 1.566, 10.706], [2.346, 8.695, 3.493], [4.016, 0.225, 1.97], [9.689, 9.598, 6.722]], "Zr": [[5.439, 2.892, 10.23], [7.037, 8.942, 0.768], [8.474, 6.086, 1.522], [3.122, 2.6, 7.588], [7.265, 5.728, 4.801], [4.569, 10.29, 9.713], [6.579, 0.598, 7.604]]}}, "structure_relaxed_by_dft": {"cubic_cell_side_angstrom": 10.767, "positions_angstrom": {"In": [[0.011, 4.597, 6.509], [8.49, 0.159, 3.218], [1.188, 10.179, 9.024], [10.529, 9.538, 1.261], [5.906, 8.446, 4.087], [3.212, 2.608, 4.006], [1.477, 4.919, 2.074], [4.752, 5.943, 1.793], [3.378, 10.445, 6.298], [9.492, 3.548, 3.52], [1.309, 4.457, 9.609], [10.224, 6.879, 4.137], [0.573, 0.936, 4.762], [4.256, 5.832, 8.816]], "O": [[5.127, 3.956, 1.338], [6.568, 7.006, 1.36], [0.709, 3.035, 3.205], [0.395, 6.23, 8.237], [7.061, 9.535, 2.826], [2.831, 6.969, 2.325], [1.136, 3.263, 7.882], [7.483, 3.141, 9.767], [1.861, 10.077, 4.843], [3.378, 3.904, 9.255], [6.158, 0.857, 9.498], [9.191, 5.097, 5.068], [8.512, 10.505, 0.882], [7.714, 9.696, 7.084], [9.41, 3.963, 7.982], [5.206, 6.389, 3.968], [0.394, 8.292, 2.938], [5.22, 1.169, 6.053], [7.667, 4.545, 2.574], [9.089, 5.529, 10.326], [5.01, 7.005, 7.368], [0.099, 0.452, 7.218], [2.791, 5.802, 7.164], [8.714, 0.927, 8.798], [6.921, 4.824, 6.761], [6.36, 8.876, 9.58], [10.298, 2.658, 5.577], [6.967, 7.6, 5.662], [3.117, 4.612, 3.429], [2.912, 7.628, 5.159], [2.388, 1.734, 5.72], [2.386, 1.251, 2.595], [4.913, 1.642, 3.185], [4.238, 9.608, 3.658], [2.421, 9.522, 1.624], [1.357, 5.982, 0.221], [9.464, 10.596, 5.032], [8.233, 7.001, 3.431], [4.042, 6.695, 10.704], [1.126, 5.781, 5.218], [8.939, 7.952, 0.585], [4.022, 1.192, 0.126], [6.121, 3.933, 4.409], [10.458, 7.905, 5.968], [0.6, 8.363, 10.524], [5.087, 9.837, 7.543], [0.514, 0.402, 10.748], [3.972, 3.818, 5.904], [10.066, 9.027, 8.566], [3.043, 0.718, 8.304], [6.641, 1.835, 0.989], [7.675, 2.021, 6.581], [5.217, 2.71, 8.071], [2.968, 9.088, 9.771], [10.564, 0.396, 2.715], [10.259, 5.47, 2.473], [1.968, 9.123, 7.361], [7.983, 2.085, 3.564], [5.952, 4.973, 9.608], [5.119, 9.71, 0.882], [1.575, 3.371, 0.603], [9.62, 2.552, 1.079], [8.135, 6.898, 8.328]], "Sn": [[6.378, 2.93, 2.632], [0.722, 1.8, 1.457], [1.508, 7.324, 6.772], [2.422, 7.756, 0.419], [6.569, 8.096, 7.669], [5.955, 3.105, 6.2], [7.754, 4.886, 8.74], [3.492, 5.688, 5.154], [9.578, 2.045, 7.38], [9.876, 7.273, 9.523], [8.353, 1.553, 10.686], [2.337, 8.689, 3.487], [4.003, 0.23, 1.966], [9.685, 9.587, 6.711]], "Zr": [[5.414, 2.882, 10.218], [7.013, 8.932, 0.752], [8.452, 6.068, 1.512], [3.098, 2.603, 7.578], [7.243, 5.713, 4.798], [4.547, 10.282, 9.672], [6.613, 0.589, 7.589]]}}, "run_times": ["r²SCAN response to a field in our DFT code, 4 runs (98 to 103 atoms): 27 to 34 s each on one H100."]}